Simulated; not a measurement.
{"formula": "B2TeO5", "space_group": "C2/c", "property": "orbital make-up of the electronic states", "method": {"name": "r²SCAN+rVV10, with Löwdin's projections of the states", "program": "our DFT code", "known_error": "In our tests on 61 crystals, our DFT code and VASP agreed within 0.05 eV on a centre and 1 point on a share nine times in ten, but another choice of orbitals often changes a share by 10 to 60% of itself, and typically moves a centre by 0.1 eV, or by 0.3 for an early metal's d and 0.7 for a metal's p."}, "notes": ["Our DFT code projects the states on free atoms' orbitals, made orthogonal by Löwdin's method, and our own script averages over energy, so counts and shares are approximate.", "A shell's centre is the mean energy of the middle 80% of its filled states, over all its element's atoms, and its marks are the means around their 10% and 90% points. Its count includes its share of the bonds, so a formally empty shell has one too.", "What a shell has below the lowest energy that is counted, as in the 2s bands of N, O and F, is left out, so its count can be short.", "Energies are from the valence-band top, and states are counted down to −12 eV, or −17 for Te 5s. A shell may have gaps between its marks, so its centre is a mean and needn't be a level. Weight in a distant band can pull a mark far out, and the centre too.", "The shares of the highest filled and the lowest empty state are means over any states that are degenerate with them. Those within 0.3 eV can differ, since a flatter band nearby can outweigh that state.", "The rest of the states lies in shells that aren't named, such as most elements' outer s, or in no orbital, as between the atoms.", "These states are calculated without spin–orbit coupling, which would split Te 5p.", "The remaining notes are on the crystal's structure and ground state.", "The gap in r²SCAN+rVV10 is typically 20 to 30% too narrow, by our tests."], "caution": "The crystal's structure or ground state is in some doubt; see the notes after the results.", "values": {"filled_shells": {"B 2p": {"electrons_per_atom": 1.1, "centre_eV": -4.81, "lower_mark_eV": -7.7, "upper_mark_eV": -2.3}, "Te 5s": {"electrons_per_atom": 1.5, "centre_eV": -8.23, "lower_mark_eV": -11.0, "upper_mark_eV": -0.6}, "Te 5p": {"electrons_per_atom": 1.8, "centre_eV": -4.58, "lower_mark_eV": -7.2, "upper_mark_eV": -0.8}, "O 2p": {"electrons_per_atom": 4.9, "centre_eV": -3.1, "lower_mark_eV": -7.3, "upper_mark_eV": -0.6}}, "shares_within_0.3_eV_of_the_valence_band_top_percent": {"O 2p": 79, "Te 5p": 9, "Te 5s": 8, "B 2p": 1, "the rest": 3}, "shares_within_0.3_eV_of_the_conduction_band_bottom_percent": {"Te 5p": 62, "O 2p": 23, "B 2p": 2, "the rest": 12}, "shares_of_the_highest_filled_state_percent": {"O 2p": 81, "Te 5p": 8, "Te 5s": 7, "B 2p": 1, "the rest": 3}, "shares_of_the_lowest_empty_state_percent": {"Te 5p": 63, "O 2p": 22, "B 2p": 2, "the rest": 12}}, "structure": {"cell": {"a": 9.459, "b": 10.021, "c": 9.018, "beta": 102.92}, "sites": [["B", "8f", 0.1142, 0.2142, 0.1539], ["B", "8f", 0.1701, 0.4152, 1.0294], ["Te", "8f", 0.1855, 0.0879, 0.6383], ["O", "8f", 0.0771, 0.0857, 0.115], ["O", "8f", 0.0911, 0.3027, 0.0299], ["O", "8f", 0.1502, 0.4887, 0.897], ["O", "8f", 0.1735, 0.2564, 0.2972], ["O", "8f", 0.2235, 0.0407, 0.8509]], "relaxed_in": "r²SCAN+rVV10", "starting_structure": "a calculated one from the Materials Project"}, "ground_state": {"method": "r²SCAN+rVV10", "program": "our DFT code", "energy_above_hull_meV_per_atom": 90, "magnetic_order": "none"}, "notes_on_the_results": {"notes": ["The remaining notes are on the crystal's structure and ground state.", "The crystal's relaxation moved far from the starting structure."]}, "run_times": {"this_property": ["Our DFT code, r²SCAN+rVV10 single point with density of states (32 atoms, 48 k-points, 448-point k-mesh for the density of states): 60 s on 16 vCPUs (AMD EPYC)."]}}